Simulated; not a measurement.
{"title": "The residual resistivity of TiN (rock salt) with F on sites of N, 12.0 for each 100 of all its sites, which is 24% of its N sites", "composition, at.%": {"Ti": 50.0, "N": 38.0, "F": 12.0}, "the perfect crystal": "TiN (rock salt), Fm-3m (225)", "series": ["The residual resistivity of TiN (rock salt) with F on sites of N", "The residual resistivity of TiN (rock salt) with defects, about 12 for each 100 of all the crystal's sites", "The residual resistivity of nitrides with F on sites of N, about 12 for each 100 of all the crystal's sites"], "method": "The Kubo–Greenwood formula, summed by our own script on the levels and velocities of plane-wave PAW DFT in VASP 6.6.1, in r²SCAN, PBEsol and LDA, all on structures that PBEsol relaxed at 520 eV on 2×2×2 k-points. Each method has one self-consistent run on each cell, on 8 other inequivalent k-points, at 400 eV, with a Gaussian smearing of 0.1 eV and the PBE PAW datasets N, F and Ti_pv. The runs have no spin, and no moments were tried. A periodic cell conducts perfectly by itself, so each one's conductivity, as a mean over directions, was summed with an added scattering rate η of 0.1 to 0.5 eV (a Lorentzian's half width), and fitted to 1/(ρ + aη) + cη. The result is the cells' mean ρ, and the extrapolation is our own. The atoms are at rest, so it leaves out phonons, as well as grain boundaries, surfaces, spin–orbit coupling and localisation beyond the cell.", "structures found by": "Three supercells of different shapes each had 104 Ti and 104 N sites. In each, 25 random N atoms were replaced by F. Each cell was shaken and relaxed on the learned potential PET-MAD, and PBEsol then relaxed its atoms and its cell. The disorder is frozen in, and wasn't annealed. We didn't calculate whether the crystal would hold so much, or would hold it in this form, so a real film may instead have other defects, clusters or a second phase.", "our tests": "We compared about 680 of our results with about 3 defects for each 100 sites, in PBEsol, with the dilute limit by another method and program, which they needn't match exactly. In hosts with ample carriers, about 530 defects with no spin gave a median of 0.99 times that limit, with four fifths between 0.78 and 1.22 times, and all between 0.3 and 2.5. Another 70 weak scatterers, whose limit is under 5 µΩ·cm, gave 0.8 to 2.3 times, and 34 that were run with spin 0.2 to 1.9. In semimetals and other hosts with few carriers, 46 gave 0.1 to 3.3 times. That leaves out the cases that we call unresolved and ten whose guests lay in another place, and no larger amount was compared. The functionals share these errors, so their spread is no bound on them.", "lab check": "This method narrowly passed its lab check on crystals. r²SCAN (or PBEsol, for three with moments) was off by a factor of 1.32 on average, where our limit for passing is 1.35, against the measured residual resistivities of 21 crystals with 2 to 26% of vacancies or solutes. It gave 0.6 to 1.3 times the measured value, but 3.5 times for one nitride whose perfect crystal is unstable. It put in the right order all ten pairs that differ only in amount, and whose measured values differ by over 20%. None had interstitials or exchanged atoms, and none was of NiAl, TiN, Ru, Mo, Rh or Ir.", "results": {"r²SCAN": {"the residual resistivity, in µΩ·cm": 111, "the same from each cell alone, µΩ·cm": [106, 117, 111], "the same from η of 0.2 to 0.6 eV, µΩ·cm": 112, "the same for the perfect crystal, which should give zero, µΩ·cm": 0.2, "states at the Fermi level, per eV and atom": 0.46, "the perfect crystal's states there": 0.41}, "PBEsol": {"the residual resistivity, in µΩ·cm": 110, "the same from each cell alone, µΩ·cm": [105, 116, 110], "the same from η of 0.2 to 0.6 eV, µΩ·cm": 111, "the same for the perfect crystal, which should give zero, µΩ·cm": 0.2, "states at the Fermi level, per eV and atom": 0.48, "the perfect crystal's states there": 0.42}, "LDA": {"the residual resistivity, in µΩ·cm": 110, "the same from each cell alone, µΩ·cm": [104, 116, 109], "the same from η of 0.2 to 0.6 eV, µΩ·cm": 111, "the same for the perfect crystal, which should give zero, µΩ·cm": 0.2, "states at the Fermi level, per eV and atom": 0.49, "the perfect crystal's states there": 0.42}}, "the methods' range, as % of their mean": 1, "the resistivity over the number of defects for each 100 of all the sites, µΩ·cm": {"r²SCAN": 9.2, "PBEsol": 9.2, "LDA": 9.2}, "each element's rough share of the states at the Fermi level within the atoms' spheres, in r²SCAN, %": {"Ti": 93, "N": 5, "F": 2}, "the relaxed cells, in PBEsol": {"density, g/cm³": 5.29, "the perfect crystal's density, g/cm³": 5.51, "swelling over the perfect crystal with as many sites, % by volume (unsure by 0.5 points or more)": 6.1, "the largest principal strain of any cell against the perfect crystal, at equal volumes, % (unsure by up to 2 points)": 0.9, "rms move of the atoms from their sites, Å": 0.27, "shortest and typical distance from an atom of the first element to the nearest of the second, Å": {"F–F": [2.12, 2.51], "F–N": [2.32, 2.82], "F–Ti": [1.93, 2.15], "N–N": [2.81, 2.97], "N–Ti": [1.9, 1.99], "Ti–Ti": [2.47, 2.76]}}, "the first cell": {"vectors, Å": [[6.503, -8.516, 6.486], [-10.769, -6.383, -0.063], [4.261, -6.41, -10.765]], "atoms, Å": [["N", -2.18, -16.93, -4.58], ["N", -2.09, -8.54, -8.73], ["N", 6.54, -14.87, -2.23], ["N", 2.13, -10.66, -6.49], ["N", 4.2, -8.51, -6.4], ["N", -4.35, -12.8, -6.43], ["N", 2.09, -12.85, -4.28], ["N", 4.25, -10.68, -4.37], ["N", -4.42, -14.89, -4.39], ["N", 2.25, -14.91, -2.14], ["N", 4.33, -12.75, -2.19], ["N", -4.21, -8.54, -6.44], ["N", 4.37, -14.95, -0.01], ["N", 6.5, -12.71, -0.12], ["N", -2.12, -10.65, -6.56], ["N", -0.01, -8.53, -6.54], ["N", 2.16, -6.41, -6.38], ["N", -6.52, -10.58, -6.63], ["N", -2.09, -12.87, -4.25], ["N", -0.03, -10.62, -4.32], ["N", -4.33, -10.64, -4.33], ["N", 2.07, -10.62, -2.27], ["N", 4.28, -8.6, -2.13], ["N", -4.4, -12.72, -2.22], ["N", 0.02, -14.95, 0.0], ["N", 2.23, -12.75, 0.06], ["N", -4.25, -14.94, -0.09], ["N", -4.3, -6.46, -4.34], ["N", -2.12, -14.92, 2.13], ["N", -0.04, -6.42, -4.32], ["N", 2.24, -4.26, -4.24], ["N", -6.45, -8.53, -4.31], ["N", -2.12, -10.56, -2.21], ["N", 2.17, -6.48, -2.19], ["N", -2.1, -12.8, -0.05], ["N", -0.02, -10.69, -0.01], ["N", 2.23, -8.62, 0.11], ["N", 4.33, -6.37, 0.04], ["N", -4.32, -10.65, -0.03], ["N", 0.04, -12.79, 2.16], ["N", 4.38, -8.52, 2.15], ["N", -4.26, -12.76, 2.1], ["N", -6.5, -6.38, -2.26], ["N", 2.16, -12.78, 4.28], ["N", 4.42, -10.68, 4.49], ["N", -4.29, -14.86, 4.28], ["N", -4.35, -8.55, -2.2], ["N", -2.1, -6.41, -2.19], ["N", -8.65, -8.54, -2.2], ["N", -2.13, -8.53, 0.05], ["N", 0.07, -6.46, 0.01], ["N", 2.18, -4.34, -0.02], ["N", -6.49, -8.49, -0.07], ["N", -2.15, -10.65, 2.13], ["N", 0.14, -8.57, 2.19], ["N", 2.21, -6.4, 2.16], ["N", -6.43, -10.65, 2.09], ["N", -2.12, -12.8, 4.28], ["N", 0.07, -10.67, 4.29], ["N", 2.22, -8.51, 4.36], ["N", 4.34, -6.41, 4.27], ["N", -4.29, -10.59, 4.16], ["N", -6.51, -4.24, -0.1], ["N", -0.07, -19.15, -4.33], ["N", -2.18, -4.34, 0.07], ["N", 0.06, -2.15, 0.07], ["N", -1.95, -6.42, 2.16], ["N", 0.05, -4.29, 2.18], ["N", -4.46, -14.91, -8.7], ["N", 2.25, -14.94, -6.46], ["N", 4.33, -12.81, -6.47], ["N", 6.44, -10.65, -6.55], ["N", 2.07, -16.96, -4.32], ["N", 4.33, -14.92, -4.34], ["N", 6.44, -12.77, -4.34], ["N", 2.09, -8.57, -8.68], ["N", 4.18, -6.37, -8.64], ["N", -4.31, -10.7, -8.7], ["N", -0.03, -12.82, -6.54], ["F", 8.73, -12.85, -2.17], ["F", -0.57, -17.02, -2.51], ["F", -0.08, -14.94, -4.05], ["F", 6.2, -10.61, -1.8], ["F", -1.64, -14.69, -2.14], ["F", -2.1, -16.9, -0.67], ["F", 2.11, -8.46, -4.22], ["F", 4.24, -6.37, -4.24], ["F", 0.03, -12.83, -2.27], ["F", 4.5, -10.75, 0.37], ["F", 4.5, -12.65, 2.08], ["F", 6.29, -10.83, 2.3], ["F", -2.1, -8.53, -4.19], ["F", -0.02, -8.47, -2.41], ["F", -6.51, -10.77, -2.3], ["F", 2.16, -10.76, 2.02], ["F", -0.18, -4.14, -2.58], ["F", 6.52, -17.06, -4.27], ["F", 8.56, -14.82, -4.23], ["F", -5.27, -5.75, 1.26], ["F", -8.61, -6.33, 0.08], ["F", -4.86, -8.39, 2.13], ["F", -2.17, -14.89, -6.62], ["F", -2.52, -13.11, -8.29], ["F", 0.05, -10.4, -8.62], ["Ti", 6.45, -12.82, -6.45], ["Ti", 2.1, -18.97, -4.37], ["Ti", 4.11, -17.07, -4.38], ["Ti", 6.26, -14.74, -4.36], ["Ti", 8.57, -12.56, -4.48], ["Ti", 0.43, -13.02, -8.49], ["Ti", 2.33, -10.69, -8.61], ["Ti", 4.27, -8.52, -8.61], ["Ti", -2.18, -17.19, -6.61], ["Ti", 0.33, -14.89, -6.68], ["Ti", 2.2, -12.79, -6.45], ["Ti", 4.26, -10.69, -6.46], ["Ti", 0.01, -17.16, -4.61], ["Ti", 2.37, -14.91, -4.3], ["Ti", 4.3, -12.77, -4.35], ["Ti", 6.41, -10.66, -4.58], ["Ti", 0.21, -19.25, -2.21], ["Ti", 2.34, -17.06, -2.15], ["Ti", 4.34, -14.93, -2.16], ["Ti", 6.32, -12.89, -2.22], ["Ti", -4.56, -12.8, -8.44], ["Ti", -2.36, -10.54, -8.74], ["Ti", 0.01, -8.31, -8.48], ["Ti", 2.14, -6.55, -8.42], ["Ti", -4.59, -14.88, -6.52], ["Ti", -2.17, -12.62, -6.29], ["Ti", 0.02, -10.67, -6.33], ["Ti", 2.14, -8.56, -6.64], ["Ti", 4.25, -6.35, -6.62], ["Ti", -2.46, -14.95, -4.21], ["Ti", -0.03, -12.68, -4.54], ["Ti", 2.09, -10.87, -4.34], ["Ti", 4.43, -8.7, -4.3], ["Ti", -2.61, -16.97, -2.63], ["Ti", 0.35, -15.18, -1.93], ["Ti", 2.33, -12.76, -2.12], ["Ti", 4.07, -10.65, -2.39], ["Ti", 0.3, -17.04, 0.05], ["Ti", 2.26, -14.89, 0.03], ["Ti", 4.33, -12.96, -0.18], ["Ti", 6.71, -10.63, 0.24], ["Ti", -4.3, -10.66, -6.5], ["Ti", -2.15, -8.55, -6.69], ["Ti", 0.0, -6.36, -6.5], ["Ti", 2.15, -4.37, -6.29], ["Ti", -4.15, -12.75, -4.35], ["Ti", -2.16, -10.82, -4.34], ["Ti", 0.0, -8.52, -4.58], ["Ti", 1.95, -6.26, -4.28], ["Ti", -4.49, -14.75, -2.22], ["Ti", -2.32, -12.63, -2.17], ["Ti", -0.01, -10.67, -2.2], ["Ti", 2.32, -8.55, -1.89], ["Ti", 4.28, -6.57, -1.95], ["Ti", -2.16, -14.8, 0.17], ["Ti", 0.06, -12.79, 0.16], ["Ti", 1.94, -10.7, -0.25], ["Ti", 4.38, -8.39, 0.06], ["Ti", -8.44, -8.56, -4.2], ["Ti", 0.04, -14.95, 2.11], ["Ti", 2.04, -12.99, 2.19], ["Ti", 4.19, -10.51, 2.5], ["Ti", -6.46, -10.51, -4.61], ["Ti", -4.47, -8.53, -4.29], ["Ti", -2.11, -6.36, -4.32], ["Ti", 0.19, -4.4, -4.59], ["Ti", -4.12, -10.65, -2.19], ["Ti", -2.32, -8.47, -1.93], ["Ti", 0.04, -6.26, -2.11], ["Ti", 2.02, -4.35, -2.15], ["Ti", -4.26, -12.78, -0.09], ["Ti", -2.12, -10.66, -0.02], ["Ti", 0.07, -8.57, 0.21], ["Ti", 2.15, -6.41, -0.03], ["Ti", -4.26, -14.72, 2.08], ["Ti", -2.1, -12.76, 2.13], ["Ti", -0.17, -10.67, 2.17], ["Ti", 2.25, -8.37, 2.19], ["Ti", 4.32, -6.4, 2.15], ["Ti", -2.19, -14.89, 4.07], ["Ti", 0.04, -12.77, 4.29], ["Ti", 2.3, -10.63, 4.26], ["Ti", 4.37, -8.53, 4.17], ["Ti", -6.48, -8.36, -2.13], ["Ti", -4.25, -6.4, -2.27], ["Ti", -2.34, -4.32, -1.94], ["Ti", 0.02, -1.91, -1.89], ["Ti", -6.43, -10.64, 0.1], ["Ti", -4.32, -8.6, -0.18], ["Ti", -1.96, -6.43, -0.05], ["Ti", 0.05, -4.34, 0.15], ["Ti", -4.21, -10.8, 2.1], ["Ti", -1.92, -8.55, 2.13], ["Ti", 0.07, -6.43, 2.17], ["Ti", 2.14, -4.31, 2.16], ["Ti", -4.26, -12.78, 4.29], ["Ti", -2.12, -10.67, 4.28], ["Ti", 0.06, -8.55, 4.26], ["Ti", -8.66, -8.76, -0.13], ["Ti", -6.37, -6.38, -0.31], ["Ti", -4.35, -4.55, -0.19], ["Ti", -1.93, -2.37, 0.03], ["Ti", 0.0, -21.25, -4.3], ["Ti", -6.81, -8.68, 1.88]]}, "run_times": ["relaxations with the learned potential PET-MAD, and not DFT, 4 runs (208 atoms): 31 to 98 s each on 4 vCPUs (AMD EPYC).", "PBEsol relaxation, in VASP, 7 runs (208 atoms): 1,105 to 8,033 s each on 32 vCPUs (AMD EPYC).", "r²SCAN single point with optical matrix elements, in VASP, 6 runs (208 atoms): 2,061 to 4,904 s each on 32 vCPUs (AMD EPYC).", "PBEsol single point with optical matrix elements, in VASP, 6 runs (208 atoms): 1,606 to 3,646 s each on 32 vCPUs (AMD EPYC).", "LDA single point with optical matrix elements, in VASP, 6 runs (208 atoms): 1,477 to 2,774 s each on 32 vCPUs (AMD EPYC, Intel Xeon)."]}